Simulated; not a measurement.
{"formula": "RbIO2F2", "space_group": "Pca2_1", "property": "large polarons", "method": {"name": "r²SCAN, by Fröhlich's model and Feynman's solution of it, from the band masses, the Born charges and the vibrations at Γ", "program": "dft", "known_error": "In our tests on six simple semiconductors and halides, the electrons' coupling lay within 20% of the value that follows from measurements in five (listed by Devreese, arXiv:cond-mat/0004497) and was half of it in CuCl (whose measured phonon we took from memory), and holes, edges of d or f bands and compounds of Pb, Bi or Po weren't tested."}, "notes": ["Spin–orbit coupling is left out. Where an edge is made of the levels of I, other than s levels, it can change that carrier's mass severalfold, and the other values change with the mass.", "Masses are in electron masses, at the polar phonons' energy from each band edge, and α is the Fröhlich coupling. The model leaves out short-range forces, which can trap a carrier whatever its α.", "Here k is in the reciprocal vectors of the cell that is given.", "The remaining notes are on the crystal's structure and ground state.", "The gap of a halide in r²SCAN is typically 25 to 35% too narrow, by our tests.", "With spin–orbit coupling a gap in r²SCAN is usually too narrow, so it needn't be nearer the real one than the gap without."], "values": {"electron_frohlich_coupling": 6.45, "electron_polaron_binding_meV": null, "electron_polaron_mass_m_e": null, "hole_frohlich_coupling": 11.3, "hole_polaron_binding_meV": null, "hole_polaron_mass_m_e": null, "mean_longitudinal_polar_phonon_meV": 32}, "structure": {"cell": {"a": 8.529, "b": 6.189, "c": 8.615}, "sites": [["Rb", "4a", 0.2096, 0.0343, 0], ["I", "4a", 0.0046, 0.4452, 0.2792], ["O", "4a", 0.034, 0.6335, 0.9747], ["O", "4a", 0.2028, 0.3569, 0.2571], ["F", "4a", 0.0692, 0.852, 0.7052], ["F", "4a", 0.0725, 0.7412, 0.3491]], "relaxed_in": "r²SCAN", "starting_structure": "a calculated one from the Materials Project"}, "ground_state": {"method": "r²SCAN", "program": "dft", "energy_above_hull_meV_per_atom": 0, "magnetic_order": "none"}, "notes_on_the_results": {"notes": ["ε∞ is 2.56 and ε₀ is 5.81, and 1/ε∞ − 1/ε₀, as a mean over directions, is 0.219. The longitudinal polar modes that screen most lie between 11 and 103 meV. One mean stands for them only roughly.", "Electrons, at the zone-boundary point k = (0, 0.5, 0): the conductivity mass is 1.4, and α uses ⟨√m⟩² = 1.7, over 2 bands. Summed over the polar modes, α is 6.45, and with a mean phonon of 32 meV the length √(ħ/2mω) is 8.2 Å. The polaron is bound by 237 meV, and its mass is 20. With the band's anisotropy, the coupling adds to the polaron's mass, to first order, as α = 8.18 would in a round band. The bands' mixing, which is left out, would make the polaron heavier. By direction and band, the masses run from about 0.56 to 4.3 or more, so one mass stands for them only roughly. The polaron's binding and mass count as no value, since so strongly coupled a carrier may well trap itself and hop, which a large polaron's model doesn't describe.", "Holes, at a point near k = (0.25, 0.5, 0): the conductivity mass is 3.9, and α uses ⟨√m⟩² = 5.2. Summed over the polar modes, α is 11.28, and with a mean phonon of 33 meV the length √(ħ/2mω) is 4.7 Å. The polaron is bound by 535 meV, and its mass is 1800. With the band's anisotropy, the coupling adds to the polaron's mass, to first order, as α = 16.77 would in a round band. By direction and band, the masses run from about 1.4 to 60 or more, so one mass stands for them only roughly. The polaron's binding and mass count as no value, since so strongly coupled a carrier may well trap itself and hop, which a large polaron's model doesn't describe. Many carriers would lie further from the edge than the band was followed, so the conductivity mass and the polaron's mass are rough. At the zone-boundary point k = (0, 0.5, 0) the valence bands are within 0.03 eV of this edge, so these carriers' values are rough.", "Each band within 0.12 eV of an edge is calculated out to 0.4 Å⁻¹ from it, and interpolated smoothly between the calculated directions. The conductivity mass is from the carriers' mean squared speed in those bands, by Boltzmann's weights. Their kT is set to two fifths of the phonons' energy, so that a parabolic band's current would be carried at that energy.", "For the coupling and the range of masses, a band is taken as a parabola in each direction, which understates α and the polaron's mass where it flattens further out. Where it doesn't reach the phonons' energy, the parabola is fitted where it comes nearest to that, and is rough. In the coupling, a split-off band counts by its Boltzmann factor at 300 K, or is left out if it's over 0.04 eV away and flat in some direction. A polaron's mass is the conductivity mass times the factor that Feynman's whole solution gives for the ellipsoid that best fits its band."]}, "run_times": {"this_property": ["r²SCAN DFPT Γ-point phonons, permittivity and Born charges with their ground state (24 atoms, 24 k-points, further k-points of its own for the field's response): 1.8 min on 16 vCPUs (AMD EPYC).", "r²SCAN single point with band energies, 2 runs (24 atoms, 24 k-points): 26 s (bands at 56 k-points) and 42 s (bands at 98 k-points) on 16 vCPUs (AMD EPYC).", "Together these used 46 vCPU-minutes."]}}